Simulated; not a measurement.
{"formula": "Cs2HfO3", "space_group": "Cmcm", "property": "refractive index and optical absorption", "method": {"name": "r²SCAN by independent particles, moved to HSE06's gap, without excitons, local fields, phonons or spin–orbit coupling", "program": "dft", "known_error": "In our tests on 54 crystals with direct gaps over 1.2 eV, it missed the refractive index measured below the gap by 3% on average, while Abbe numbers were about a quarter too high, and absorption near the edge was often only half the measured."}, "notes": ["Coordinates of k are in the reciprocal axes of the conventional cell.", "The remaining notes are on the crystal's structure and ground state.", "The gap in r²SCAN is typically 20 to 30% too narrow, by our tests."], "values": {"refractive_index_at_long_wavelengths": 1.82, "electronic_permittivity": 3.3, "refractive_index_at_589_nm": 1.84, "refractive_index_at_589_nm_by_polarisation": {"along a": 1.82, "along b": 1.87, "along c": 1.84}, "birefringence_at_long_wavelengths": 0.044, "birefringence_at_589_nm": 0.045, "abbe_number": 44, "onset_of_direct_absorption_at_1_per_μm_eV": 5.69, "onset_above_band_gap_eV": 0.25, "onset_of_direct_absorption_at_10_per_μm_eV": 6.28, "direct_absorption_at_589_nm_per_μm": 0, "efficiency_of_an_ideal_solar_cell_0.5_μm_thick_by_direct_absorption_percent": 0.0}, "structure": {"cell": {"a": 11.332, "b": 7.737, "c": 5.893}, "sites": [["Cs", "8g", 0.1628, 0.146, 0.25], ["Hf", "4c", 0, 0.5817, 0.25], ["O", "4c", 0, 0.8284, 0.25], ["O", "8e", 0.3831, 0, 0]], "relaxed_in": "r²SCAN", "starting_structure": "a calculated one from the Materials Project"}, "ground_state": {"method": "r²SCAN", "program": "dft", "energy_above_hull_meV_per_atom": 0, "magnetic_order": "none"}, "notes_on_the_results": {"notes": ["Every transition is moved up by 0.90 eV, which makes the least direct gap 5.45 eV, as in HSE06. That is also its band gap, to within 0.02 eV.", "The transition across r²SCAN's least direct gap, at the zone-boundary point k = (1, 0, 0), is weak: its Kane energy 2|p|²/m is 0.27 eV, as a mean over polarisations (0.00 along a, 0.00 along b and 0.81 along c). The first transition at that point whose mean Kane energy is 1 eV or more lies 1.90 eV higher.", "Some polarisation reaches 1 per μm at 5.55 eV, and at 6.02 eV all of them do, a spread of 0.47 eV. By axis, it is first reached at 5.63 eV along a, 6.02 eV along b and 5.55 eV along c.", "Up to 12 eV, the mean ε₂, smoothed by 0.1 eV, has a peak of 4.4 at 8.3 eV.", "The onsets share the error of HSE06's gap. In our tests on crystals other than halides to which it gave 4 to 6 eV, HSE06 missed 14 measured band gaps by 0.4 eV on average, nearly always too narrow, and 28 edges of absorption by as much, either way."]}, "run_times": {"this_property": ["HSE06 single point with band energies (12 atoms, 36 k-points, bands at 7 k-points): 46 s on 16 vCPUs (Intel Xeon).", "r²SCAN single point with independent-particle optics (12 atoms, 72 k-points, 36-point k-mesh for the optics, 122 bands, k·p interpolation between the k-points): 34 s on 4 vCPUs (AMD EPYC).", "r²SCAN single point with independent-particle optics (12 atoms, 72 k-points, 1 k-point for the optics, 39 empty bands): 21 s on 4 vCPUs (Intel Xeon).", "Together these used 16 vCPU-minutes."]}}